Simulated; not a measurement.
{"formula": "Ti6Sn2O", "space_group": "I4/mmm", "property": "plasma frequency and Fermi velocity", "method": {"name": "r²SCAN", "program": "The DFT code and BoltzTraP2 26.3.1", "known_error": "In our tests on 28 metals, its plasma frequencies missed the measured ones by 13% in the median and were mostly too high, most of all in the magnets Fe and FeSn, at 1.7 and 2.6 times the measured."}, "notes": ["BoltzTraP2 interpolated the bands from 189 irreducible k-points. The sums over the Fermi surface are at 300 K, without spin–orbit coupling. The plasma frequency is Drude's, unscreened. All electrons are taken to have one mean free path λ, which isn't calculated. Correlations that make electrons heavier are left out.", "These are the figures of the magnetic order that is given, and can change much with that order.", "The remaining notes are on the crystal's structure and ground state.", "r²SCAN can give a metal moments that are too large, or that the real one lacks, and can choose the wrong order."], "structure": {"cell": {"a": 5.788, "c": 8.705}, "sites": [["Ti", "4e", 0, 0, 0.2465], ["Ti", "8h", 0.2619, 0.2619, 0], ["Sn", "4d", 0, 0.5, 0.25], ["O", "2a", 0, 0, 0]], "relaxed_in": "r²SCAN", "starting_structure": "a calculated one from the Alexandria database"}, "values": {"plasma_frequency_eV": 2.0, "rms_fermi_velocity_1e5_m_per_s": 1.87, "resistivity_times_mean_free_path_1e-16_ohm_m2": 24.4, "lowest_plasma_frequency_eV": 1.43, "highest_plasma_frequency_eV": 2.82, "resistivity_times_mean_free_path_along_best_axis_1e-16_ohm_m2": 12.4, "resistivity_times_mean_free_path_along_worst_axis_1e-16_ohm_m2": 47.6}, "ground_state": {"method": "r²SCAN", "program": "dft", "energy_above_hull_meV_per_atom": 63, "magnetic_order": "antiferromagnetic"}, "notes_on_the_results": {"notes": ["The plasma frequency is 1.43 eV in the ab plane and 2.82 along c, with a root mean square of 2.00. On their own k-mesh, these sums have 0.71 states per eV and atom at the Fermi level.", "The resistivity times λ is 47.6 × 10⁻¹⁶ Ω m² in the ab plane and 12.4 along c, with a harmonic mean of 24.4.", "The remaining notes are on the crystal's structure and ground state.", "The crystal's relaxation began in space group Fm-3m with 9 atoms in the primitive cell, and didn't keep that symmetry.", "The crystal lies 63 meV per atom above another structure of this formula, one built by analogy with a form of Ti₆Pb₂O, in space group P-3m1."]}, "run_times": {"this_property": ["r²SCAN single point with band energies, 5 runs (18 atoms, 432 k-points, spin-polarised): from 37 s (bands at 39 k-points) to 1.8 min (bands at 320 k-points) on 16 vCPUs (AMD EPYC), summing to 5.8 min.", "BoltzTraP2, band interpolation and Boltzmann transport, 3 runs (18 atoms, 26 bands): from 5 s (39 irreducible k-points) to 6 s (189 irreducible k-points) on 4 vCPUs (AMD EPYC), summing to 16 s.", "Together these used 95 vCPU-minutes."]}}